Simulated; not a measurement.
{"material": "amorphous Zr₀.₈Al₀.₂O₁.₃₈N₀.₃₅ on GaN", "family": "amorphous insulators on GaN and silicon carbide", "design": {"channel": "GaN", "host": "Zr", "guest": "Al", "share": 0.2, "nitrogen": 0.2}, "what": "one cell of amorphous Zr₀.₈Al₀.₂O₁.₃₈N₀.₃₅", "formula": "Al8Zr32N14O55", "method": "Quenched from the melt with the learned potential PET-MAD, which also gave the vibrations, and relaxed with its cell in r²SCAN (our DFT code). The gap with vibrations is from one snapshot, so its difference from the gap at rest is noisy. A gap is at Γ. It passes over one filled level for every 20 anions, and up to as many empty ones that are spread over fewer than ten atoms. The optical permittivity is from r²SCAN in VASP.", "check_against_measurements": {"summary": "Barriers for holes were compared with 18 photoemission values from three groups, mostly of simple oxides on GaN. A change of insulator within one group's values was 0.63 eV off, against 1.03 eV for predicting no change, but among the metal oxides alone it was hardly better than predicting no change. Barriers for electrons failed the same check (1.6 eV off, no better than no change), and oxynitrides, the interface's own dipole and the other properties are unchecked.", "properties": {"barrier for holes": {"bar": "missed, with an error in a change of 0.63 eV, where 0.5 was allowed and predicting no change gives 1.03", "least_change_taken_as_resolved": "0.65 eV"}}, "failed": {"barrier for electrons": "an error in a change of 1.63 eV, against a bar of 0.50 and 1.60 for predicting no change"}}, "known_limit": "Against 12 measured cases on GaN and SiC, ten of this method's conduction edges were within about 0.8 eV, as often high as low. MgO's was about 3 eV too low, and that of an oxide of Al and Ti 1.5 eV too high. So a change in the barrier for electrons between insulators was no better than predicting none.", "caveats": ["By our own rule, a cell is partly crystallised if its cations' strongest Bragg peak is over half a perfect crystal's. Glassy ones have 0.15 to 0.4 of it, and some lie between.", "The hybrid's gaps of these glasses can miss those of real films by about 2 eV either way. Silica's is 9.9 eV against a measured 8.9 (Afanas'ev and Stesmans, 2000), and MgO's barriers on GaN are 2.3 eV for holes and 0.1 for electrons, against a measured 1.2 and 2.8 (Supardan and colleagues, 2019)."], "quench_ps": 13.8, "partly_crystallised": false, "density_g_cm3": 4.866, "optical_permittivity_zz": 4.75, "gap_ev": {"r2scan": 3.238, "hse06": 4.121, "dielectric_dependent_pbe0": 4.548, "dielectric_dependent_pbe0_with_vibrations": 4.56}, "cations": {"Al": {"anions_around": 4.25, "median_bond_angstrom": 1.81}, "Zr": {"anions_around": 6.125, "median_bond_angstrom": 2.137}}, "largest_force_left_ev_angstrom": 0.054, "structure_from_learned_potential": {"lattice_angstrom": [[11.274, 0.0, 0.0], [0.0, 11.274, 0.0], [0.0, 0.0, 11.274]], "sites_fractional": [["Al", 0.012, 0.9564, 0.0224], ["N", 0.8221, 0.1733, 0.4511], ["N", 0.9249, 0.6078, 0.0127], ["Zr", 0.5089, 0.4675, 0.9944], ["O", 0.8592, 0.2301, 0.2007], ["N", 0.9571, 0.7195, 0.7559], ["O", 0.2902, 0.9413, 0.2792], ["O", 0.6547, 0.717, 0.6647], ["O", 0.0234, 0.2636, 0.9229], ["O", 0.4037, 0.0946, 0.6829], ["Zr", 0.8929, 0.012, 0.4008], ["O", 0.881, 0.6152, 0.2839], ["O", 0.2075, 0.6492, 0.6996], ["N", 0.7307, 0.2793, 0.6445], ["O", 0.0485, 0.2863, 0.5074], ["Al", 0.4773, 0.105, 0.5436], ["Zr", 0.7446, 0.6642, 0.0369], ["O", 0.2912, 0.389, 0.704], ["Al", 0.6716, 0.9349, 0.1841], ["Zr", 0.2509, 0.3866, 0.1011], ["O", 0.4502, 0.9887, 0.4461], ["Al", 0.9827, 0.7362, 0.9152], ["Zr", 0.1894, 0.3515, 0.3997], ["Zr", 0.5317, 0.693, 0.8002], ["Zr", 0.2589, 0.713, 0.0696], ["O", 0.4965, 0.2515, 0.4848], ["O", 0.1285, 0.8015, 0.9514], ["O", 0.7481, 0.15, 0.8387], ["Zr", 0.2707, 0.6298, 0.3496], ["Zr", 0.7594, 0.9955, 0.9222], ["O", 0.404, 0.6168, 0.9165], ["O", 0.5708, 0.9929, 0.8798], ["O", 0.522, 0.9, 0.1765], ["Zr", 0.24, 0.9366, 0.8499], ["Zr", 0.2582, 0.5133, 0.8457], ["O", 0.9451, 0.8488, 0.3197], ["Zr", 0.9524, 0.435, 0.9355], ["O", 0.1888, 0.1715, 0.7454], ["N", 0.1913, 0.5518, 0.0187], ["N", 0.826, 0.4107, 0.4596], ["Zr", 0.4361, 0.4167, 0.5964], ["Al", 0.0509, 0.603, 0.6985], ["O", 0.4042, 0.1161, 0.1403], ["O", 0.0882, 0.2293, 0.2815], ["Al", 0.506, 0.9819, 0.7355], ["Zr", 0.3518, 0.2387, 0.8027], ["Zr", 0.7873, 0.0871, 0.6494], ["Zr", 0.9084, 0.346, 0.6267], ["O", 0.6165, 0.5067, 0.8536], ["Zr", 0.4474, 0.8566, 0.3362], ["N", 0.9609, 0.1611, 0.682], ["O", 0.3139, 0.2842, 0.2772], ["Zr", 0.825, 0.7877, 0.6549], ["Zr", 0.5804, 0.6444, 0.5126], ["Zr", 0.0138, 0.1975, 0.0986], ["O", 0.3413, 0.0748, 0.9043], ["Zr", 0.6884, 0.3311, 0.8205], ["O", 0.1966, 0.2148, 0.0775], ["O", 0.0789, 0.0152, 0.4338], ["O", 0.4647, 0.5834, 0.658], ["O", 0.5075, 0.3116, 0.738], ["O", 0.9914, 0.528, 0.5779], ["N", 0.8481, 0.9303, 0.5443], ["O", 0.622, 0.2972, 0.2636], ["O", 0.0841, 0.0207, 0.8935], ["N", 0.1376, 0.7143, 0.2094], ["O", 0.8505, 0.4196, 0.7836], ["N", 0.0872, 0.0108, 0.1603], ["O", 0.7975, 0.3458, 0.9951], ["O", 0.8981, 0.0754, 0.0188], ["O", 0.6554, 0.755, 0.9157], ["Zr", 0.6833, 0.3022, 0.4734], ["N", 0.5723, 0.4726, 0.4591], ["O", 0.6351, 0.5476, 0.0978], ["Zr", 0.6995, 0.2444, 0.11], ["Zr", 0.9284, 0.2957, 0.355], ["O", 0.6055, 0.0404, 0.6225], ["O", 0.786, 0.931, 0.7622], ["O", 0.8054, 0.6693, 0.4949], ["O", 0.7396, 0.7952, 0.1564], ["O", 0.19, 0.7629, 0.4464], ["O", 0.345, 0.8637, 0.9931], ["O", 0.2018, 0.4896, 0.2493], ["O", 0.6643, 0.0571, 0.0848], ["O", 0.2553, 0.2006, 0.4884], ["O", 0.4221, 0.4502, 0.1599], ["O", 0.0767, 0.4881, 0.8059], ["Zr", 0.4652, 0.3817, 0.3189], ["Zr", 0.0322, 0.5628, 0.1818], ["O", 0.8979, 0.8566, 0.9753], ["N", 0.3278, 0.4661, 0.4433], ["O", 0.4089, 0.7224, 0.4705], ["N", 0.3406, 0.3741, 0.9367], ["Zr", 0.4603, 0.9993, 0.0277], ["O", 0.7405, 0.9573, 0.3155], ["Zr", 0.7908, 0.7654, 0.3368], ["Zr", 0.2898, 0.7807, 0.613], ["Zr", 0.1273, 0.1218, 0.5744], ["Al", 0.0494, 0.1558, 0.8174], ["N", 0.4215, 0.8368, 0.7373], ["O", 0.61, 0.7589, 0.3743], ["O", 0.029, 0.3916, 0.1078], ["O", 0.197, 0.9235, 0.6712], ["Al", 0.9078, 0.5481, 0.4408], ["O", 0.3727, 0.7051, 0.2274], ["O", 0.0236, 0.4638, 0.3542], ["Zr", 0.248, 0.1137, 0.2219], ["Zr", 0.1203, 0.8754, 0.3014], ["O", 0.5779, 0.2969, 0.9844]]}, "structure_after_r2scan": {"lattice_angstrom": [[11.47, 0.052, -0.3], [0.052, 10.996, -0.024], [-0.3, -0.024, 11.402]], "sites_fractional": [["Al", 0.0141, 0.9533, 0.0198], ["N", 0.8211, 0.1715, 0.4438], ["N", 0.9199, 0.6069, 0.0168], ["Zr", 0.5064, 0.463, 0.995], ["O", 0.8638, 0.2452, 0.1986], ["N", 0.9594, 0.7197, 0.7645], ["O", 0.2821, 0.9335, 0.2822], ["O", 0.6622, 0.708, 0.6663], ["O", 0.02, 0.2638, 0.9257], ["O", 0.4084, 0.1007, 0.675], ["Zr", 0.8846, 0.0011, 0.4115], ["O", 0.8757, 0.6017, 0.2828], ["O", 0.2077, 0.6545, 0.7052], ["N", 0.7335, 0.2823, 0.6414], ["O", 0.0513, 0.287, 0.5114], ["Al", 0.4806, 0.1065, 0.5397], ["Zr", 0.7326, 0.6426, 0.024], ["O", 0.2986, 0.3895, 0.6981], ["Al", 0.6692, 0.9266, 0.1789], ["Zr", 0.2486, 0.39, 0.0979], ["O", 0.4575, 0.9999, 0.4294], ["Al", 0.9741, 0.7349, 0.9233], ["Zr", 0.191, 0.3481, 0.3997], ["Zr", 0.5396, 0.6918, 0.7961], ["Zr", 0.2457, 0.7242, 0.0794], ["O", 0.501, 0.2558, 0.4859], ["O", 0.1108, 0.8132, 0.9697], ["O", 0.749, 0.1521, 0.8367], ["Zr", 0.2681, 0.6319, 0.3511], ["Zr", 0.7577, 0.9911, 0.925], ["O", 0.4167, 0.6022, 0.8945], ["O", 0.5682, 0.0044, 0.8788], ["O", 0.5207, 0.8952, 0.1705], ["Zr", 0.2299, 0.9431, 0.8488], ["Zr", 0.261, 0.5122, 0.8427], ["O", 0.9394, 0.8386, 0.3288], ["Zr", 0.9514, 0.4367, 0.9323], ["O", 0.1885, 0.1711, 0.751], ["N", 0.2058, 0.5615, 0.0126], ["N", 0.83, 0.411, 0.4582], ["Zr", 0.4387, 0.4149, 0.591], ["Al", 0.0544, 0.6068, 0.7044], ["O", 0.3996, 0.1056, 0.1342], ["O", 0.0894, 0.2326, 0.2818], ["Al", 0.5096, 0.9851, 0.7328], ["Zr", 0.3578, 0.2402, 0.7983], ["Zr", 0.7873, 0.0877, 0.6574], ["Zr", 0.9107, 0.3517, 0.6302], ["O", 0.6369, 0.5238, 0.8792], ["Zr", 0.4491, 0.8573, 0.329], ["N", 0.9612, 0.1672, 0.6822], ["O", 0.3175, 0.2778, 0.2824], ["Zr", 0.8263, 0.7833, 0.6578], ["Zr", 0.5801, 0.647, 0.5106], ["Zr", 0.012, 0.1993, 0.1021], ["O", 0.3428, 0.0732, 0.8959], ["Zr", 0.6933, 0.3321, 0.8206], ["O", 0.1926, 0.2139, 0.0794], ["O", 0.0683, 0.0167, 0.4373], ["O", 0.4717, 0.5839, 0.6488], ["O", 0.5154, 0.3236, 0.748], ["O", 0.9918, 0.5329, 0.5827], ["N", 0.8511, 0.934, 0.5604], ["O", 0.6187, 0.2927, 0.2611], ["O", 0.0806, 0.0244, 0.8941], ["N", 0.1299, 0.7139, 0.216], ["O", 0.8481, 0.427, 0.7807], ["N", 0.0851, 0.0109, 0.1617], ["O", 0.7999, 0.3507, 0.9929], ["O", 0.8973, 0.0779, 0.0194], ["O", 0.6512, 0.7685, 0.9189], ["Zr", 0.6879, 0.3045, 0.4697], ["N", 0.572, 0.4737, 0.4538], ["O", 0.6296, 0.5383, 0.1089], ["Zr", 0.703, 0.2475, 0.1127], ["Zr", 0.931, 0.2901, 0.3631], ["O", 0.6058, 0.0396, 0.6228], ["O", 0.7794, 0.9268, 0.7655], ["O", 0.8093, 0.6721, 0.4911], ["O", 0.7334, 0.7827, 0.1478], ["O", 0.1882, 0.7626, 0.4512], ["O", 0.3364, 0.861, 0.986], ["O", 0.2003, 0.4866, 0.2482], ["O", 0.6678, 0.0552, 0.0857], ["O", 0.2545, 0.1978, 0.4948], ["O", 0.4204, 0.4444, 0.1545], ["O", 0.0789, 0.4848, 0.8072], ["Zr", 0.4671, 0.3792, 0.3152], ["Zr", 0.0252, 0.5609, 0.1905], ["O", 0.8916, 0.8594, 0.9751], ["N", 0.329, 0.4677, 0.4421], ["O", 0.4095, 0.7308, 0.4677], ["N", 0.337, 0.3663, 0.936], ["Zr", 0.4605, 0.994, 0.0201], ["O", 0.7371, 0.9461, 0.314], ["Zr", 0.7829, 0.7523, 0.3256], ["Zr", 0.2927, 0.7801, 0.6123], ["Zr", 0.1286, 0.1214, 0.578], ["Al", 0.0514, 0.1626, 0.8175], ["N", 0.4311, 0.8361, 0.7278], ["O", 0.6069, 0.7541, 0.3691], ["O", 0.039, 0.3978, 0.1017], ["O", 0.1993, 0.9274, 0.6697], ["Al", 0.9123, 0.5496, 0.4427], ["O", 0.3662, 0.7035, 0.2295], ["O", 0.0303, 0.468, 0.3621], ["Zr", 0.2528, 0.1106, 0.218], ["Zr", 0.1098, 0.8805, 0.3048], ["O", 0.5835, 0.2954, 0.9819]]}, "run_times": ["r²SCAN and HSE06 on the channel's crystal in our DFT code (4 atoms): 11 s on 16 vCPUs (Intel Xeon).", "melt, quench and vibrations of the glass with PET-MAD, 6 runs (109 atoms): 1,829 to 2,073 s each on 4 vCPUs (AMD EPYC).", "r²SCAN relaxation of the glass in our DFT code, 6 runs (109 atoms): 206 to 485 s each on 16 vCPUs (AMD EPYC, Intel Xeon).", "levels of the glass in our DFT code, once with HSE06 and twice with dielectric-dependent PBE0, 6 runs (109 atoms): 236 to 750 s each on 16 vCPUs (AMD EPYC, Intel Xeon).", "melt and quench of the insulator on the channel with PET-MAD, 10 runs (288 atoms): 1,097 to 1,921 s each on 16 vCPUs (AMD EPYC, Intel Xeon).", "r²SCAN relaxation of the stack in our DFT code, 10 runs (378 atoms): 381 to 958 s each on 16 vCPUs (AMD EPYC, Intel Xeon)."]}